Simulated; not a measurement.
{"formula": "Mg2TeO5", "space_group": "C2/c", "property": "effective masses", "method": {"name": "r²SCAN without spin–orbit coupling or phonons, as the bare bands' conductivity masses, averaged over each edge's carriers at 300 K", "program": "The DFT code and BoltzTraP2 26.3.1", "known_error": "We have no test on bands as narrow as its holes', whose masses depend strongly on the functional, and whose real carriers often hop as small polarons, while in our tests the electrons' masses of 12 semiconductors were 8% off HSE06's."}, "notes": ["A carrier's mass is the harmonic mean over directions.", "The distance to the next band is the least at one k-point, among the states within 0.1 eV of the edge.", "Coordinates of k are in the reciprocal axes of the conventional cell.", "The remaining notes are on the crystal's structure and ground state.", "The gap in r²SCAN is typically 20 to 30% too narrow, by our tests."], "structure": {"cell": {"a": 10.36, "b": 5.153, "c": 7.182, "beta": 112.34}, "sites": [["Mg", "8f", 0.1356, 0.4837, 0.2354], ["Te", "4a", 0, 0, 0], ["O", "4e", 0, 0.8192, 0.25], ["O", "8f", 0.0775, 0.3189, 0.4562], ["O", "8f", 0.1778, 0.1403, 0.1425]], "relaxed_in": "r²SCAN", "starting_structure": "a calculated one from the Alexandria database"}, "values": {"electron_mass_mₑ": 0.48, "electron_masses_by_direction_mₑ": {"along b": 0.43, "at 2° from the normal to the ab plane": 0.47, "at 2° from a": 0.56}, "electron_density_of_states_mass_mₑ": 0.47, "effective_density_of_conduction_states_at_300_K_per_cm3": 8e+18, "conduction_bottom_at": "Γ", "distance_to_the_next_conduction_band_eV": 1.85, "hole_mass_mₑ": 3.8, "hole_masses_by_direction_mₑ": {"along b": 2.3, "at 3° from c": 3.0, "at 3° from the normal to the bc plane": 37}, "hole_density_of_states_mass_mₑ": 7.8, "effective_density_of_valence_states_at_300_K_per_cm3": 5.5e+20, "valence_top_at": "zone-boundary point k = (0.5, 0.5, 0)", "distance_to_the_next_valence_band_eV": 0.14}, "ground_state": {"method": "r²SCAN", "program": "dft", "energy_above_hull_meV_per_atom": 10, "magnetic_order": "none"}, "run_times": {"this_property": ["r²SCAN single point with band energies, 5 runs (16 atoms, 60 k-points): from 6 s (bands at 85 k-points) to 16 s (bands at 320 k-points) on 16 vCPUs (AMD EPYC), summing to 60 s.", "BoltzTraP2, band interpolation and Boltzmann transport (16 atoms, 5 bands, 593 irreducible k-points): 8 s on 4 vCPUs (AMD EPYC).", "Together these used 17 vCPU-minutes."]}}